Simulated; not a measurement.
{"material": "amorphous Hf₅₇Si₂₄Zr₁₃Al₆ oxide", "family": "amorphous high-κ oxides", "design": {"base": "Hf", "second": "Si", "second_percent": 24, "third": "Zr", "third_percent": 13, "fourth": "Al", "fourth_percent": 6, "nitrogen": 0}, "nominal_atomic_percent": {"Al": 2.02, "Hf": 19.19, "O": 66.33, "Si": 8.08, "Zr": 4.38}, "method": "One cell of this glass, which learned potentials quenched from the melt and DFT then relaxed. One cell's values scatter about the glass's. Springs kept the hot anions from pairing. So fast a quench leaves more disorder than a real glass has, and the composition may really crystallise or unmix. VASP then calculated the cells in r²SCAN+rVV10 at one k-point, without spin. A cell counts as relaxed if no force is over 0.15 eV/Å. A learned potential proposes how the ions follow a strain or a field, and directions in which it slides are pinned. That can leave one cell's modulus a fifth too high. The moduli are Voigt's averages, an upper bound. Neighbours are counted within 1.32 times the cation's usual distance to its three nearest anions, and their means are over the cations. The mean bond length averages each kind of bond's median. The formation energy is from the elements' crystals and molecules, whose runs had their own cutoff and k-meshes, with no correction. The electrons' responses are plain r²SCAN's. The spectrum is of independent electrons on a finer mesh, with the empty bands raised by HSE06's shift. Tauc's line is fitted where α is 30,000 to 200,000 per cm, and no gap is given where it ends well below the cells' lowest transitions. The index is at 633 nm, from ε∞ in a finite field, with that spectrum's dispersion.", "check_against_measurements": {"summary": "Against measurements on dense films and bulk glasses of oxides and oxynitrides, this method's mean error, and its root-mean-square error in a change, were: density 1% low and 5% (45 cases); Young's modulus 18% low and 21% (29 cases); index 1% high and 3% (34 cases); dielectric constant κ 3% low and 37% (76 cases); Tauc gap 13% low and 23% (31 cases, and 1 with no value). Over amorphous materials of all sorts, they were 1% high and 2% for 50 bond lengths, and 1% high and 13% for 53 coordination numbers. No formation energy or thermal conductivity was compared.", "properties": {"density": {"bar": "met", "least_change_taken_as_resolved": "12%"}, "Young's modulus": {"bar": "missed, with an error in a change of 21% (23% among films), against a bar of 11% and 64% for predicting no change", "least_change_taken_as_resolved": "26%"}, "refractive index": {"bar": "missed, with an error in a change of 4.1% among films, against a bar of 3.5% and 19% for predicting no change", "least_change_taken_as_resolved": "7%"}, "dielectric constant κ": {"bar": "missed, with an error in a change of 37% (45% among films), against a bar of 15% and 90% for predicting no change", "least_change_taken_as_resolved": "57%"}, "Tauc gap": {"bar": "missed, with an error in a change of 23%, against a bar of 9% and 39% for predicting no change", "least_change_taken_as_resolved": "26%"}, "mean bond length": {"bar": "missed, with an error in a change of 2.7% among films, against a bar of 2% and 22% for predicting no change", "least_change_taken_as_resolved": "4%"}, "mean coordination number": {"bar": "missed, with an error in a change of 13% (15% among films), against a bar of 10% and 69% for predicting no change", "least_change_taken_as_resolved": "17%"}}}, "atoms_in_the_cell": {"Al": 2, "Hf": 19, "O": 65, "Si": 8, "Zr": 4}, "density_g_per_cm3": 7.049, "youngs_modulus_gpa": 118.738, "mean_coordination": 5.697, "mean_bond_length_angstrom": 2.003, "formation_energy_ev_per_atom": -3.499, "static_dielectric_constant": 16.255, "refractive_index": 1.968, "tauc_gap_ev": 5.592, "bulk_modulus_gpa": 113.701, "shear_modulus_gpa": 44.775, "electronic_dielectric_constant": 3.773, "hse06_gap_between_levels_at_gamma_ev": 5.589, "failures": [], "structure_from_the_learned_potential": {"cubic_cell_side_angstrom": 10.636, "positions_angstrom": {"Al": [[5.034, 2.971, 9.72], [3.111, 8.243, 5.726]], "Hf": [[8.675, 8.04, 7.635], [1.006, 9.713, 7.724], [6.282, 0.758, 3.576], [4.333, 7.465, 8.481], [4.101, 7.414, 1.373], [6.331, 2.54, 6.842], [2.55, 4.566, 1.097], [10.098, 10.629, 3.69], [1.201, 1.498, 1.536], [3.755, 10.307, 9.982], [9.639, 9.382, 0.438], [0.567, 7.077, 3.035], [10.39, 4.241, 3.746], [1.2, 7.258, 10.04], [3.133, 1.391, 6.732], [3.151, 4.539, 8.008], [0.028, 2.283, 7.104], [6.991, 7.679, 0.114], [10.473, 5.574, 6.772]], "O": [[4.119, 0.749, 3.223], [6.425, 3.886, 10.033], [10.108, 9.063, 6.736], [4.832, 9.463, 8.31], [3.524, 3.869, 10.088], [5.152, 0.831, 6.359], [2.209, 6.602, 1.38], [1.566, 0.094, 3.259], [6.321, 4.264, 5.913], [7.131, 4.428, 1.846], [5.874, 9.529, 4.239], [0.516, 9.268, 9.615], [8.521, 3.574, 4.067], [4.78, 5.623, 7.621], [2.419, 8.345, 7.333], [0.164, 7.944, 1.107], [2.335, 7.239, 4.51], [10.169, 0.296, 1.616], [3.154, 9.88, 5.12], [10.088, 5.64, 2.397], [1.809, 4.978, 3.508], [2.014, 2.875, 7.525], [9.762, 0.95, 8.446], [2.68, 6.196, 9.027], [10.507, 6.189, 4.89], [9.74, 1.332, 5.222], [8.51, 6.075, 6.933], [3.102, 2.435, 4.961], [0.07, 3.777, 5.762], [6.546, 7.557, 8.052], [2.863, 2.827, 2.219], [3.09, 8.392, 10.244], [0.74, 5.263, 10.583], [2.177, 5.365, 6.319], [4.569, 2.871, 7.939], [7.514, 8.289, 5.789], [6.021, 7.371, 2.139], [4.757, 7.796, 6.205], [6.7, 1.121, 1.718], [0.91, 2.864, 0.109], [6.931, 6.356, 4.29], [1.209, 0.698, 6.477], [8.517, 2.884, 6.753], [10.088, 8.652, 3.679], [8.542, 8.456, 9.628], [10.502, 3.985, 8.436], [4.299, 5.323, 1.819], [5.142, 6.979, 10.293], [4.247, 5.39, 4.568], [8.115, 10.417, 3.571], [2.62, 0.422, 0.719], [5.686, 9.602, 0.33], [7.907, 6.003, 10.552], [10.632, 6.924, 8.336], [9.043, 3.695, 0.038], [5.297, 2.886, 3.472], [0.243, 2.476, 2.998], [7.144, 1.662, 5.127], [8.134, 8.613, 1.582], [7.69, 10.093, 7.661], [2.687, 0.334, 8.46], [7.092, 1.825, 8.513], [3.464, 8.894, 2.589], [5.194, 1.278, 10.244], [7.92, 0.273, 10.254]], "Si": [[2.677, 5.614, 4.755], [7.609, 4.47, 0.305], [6.426, 0.421, 0.331], [10.517, 3.97, 10.076], [8.569, 2.463, 5.195], [3.76, 2.376, 3.513], [8.176, 0.664, 8.648], [3.054, 10.131, 3.507]], "Zr": [[7.401, 8.305, 3.595], [5.854, 4.967, 3.233], [6.443, 6.206, 6.326], [5.969, 9.497, 6.593]]}}, "structure_relaxed_by_dft": {"cubic_cell_side_angstrom": 10.613, "positions_angstrom": {"Al": [[5.008, 2.962, 9.698], [3.096, 8.224, 5.724]], "Hf": [[8.654, 8.025, 7.618], [0.988, 9.707, 7.707], [6.28, 0.768, 3.58], [4.314, 7.441, 8.469], [4.1, 7.387, 1.374], [6.316, 2.54, 6.841], [2.527, 4.558, 1.111], [10.085, 0.007, 3.704], [1.199, 1.489, 1.537], [3.746, 10.283, 9.955], [9.618, 9.371, 0.443], [0.573, 7.067, 3.01], [10.363, 4.23, 3.734], [1.196, 7.252, 10.02], [3.127, 1.376, 6.705], [3.135, 4.521, 7.997], [0.033, 2.278, 7.081], [6.982, 7.656, 0.11], [10.445, 5.564, 6.752]], "O": [[4.118, 0.746, 3.225], [6.402, 3.877, 9.991], [10.076, 9.053, 6.699], [4.816, 9.442, 8.293], [3.508, 3.852, 10.078], [5.14, 0.829, 6.352], [2.201, 6.593, 1.383], [1.57, 0.096, 3.262], [6.314, 4.252, 5.897], [7.125, 4.415, 1.822], [5.863, 9.515, 4.232], [0.511, 9.252, 9.599], [8.488, 3.576, 4.055], [4.762, 5.604, 7.602], [2.397, 8.32, 7.328], [0.169, 7.929, 1.107], [2.327, 7.225, 4.498], [10.152, 0.294, 1.624], [3.158, 9.864, 5.126], [10.061, 5.632, 2.377], [1.813, 4.96, 3.484], [2.006, 2.863, 7.498], [9.758, 0.929, 8.422], [2.664, 6.171, 9.019], [10.491, 6.174, 4.867], [9.706, 1.337, 5.235], [8.488, 6.067, 6.905], [3.095, 2.446, 4.951], [0.065, 3.769, 5.738], [6.529, 7.545, 8.036], [2.857, 2.811, 2.211], [3.085, 8.371, 10.22], [0.729, 5.261, 10.569], [2.169, 5.348, 6.299], [4.548, 2.86, 7.925], [7.492, 8.27, 5.782], [6.017, 7.343, 2.133], [4.737, 7.777, 6.199], [6.677, 1.131, 1.716], [0.904, 2.86, 0.116], [6.93, 6.345, 4.278], [1.205, 0.688, 6.432], [8.503, 2.909, 6.761], [10.066, 8.64, 3.667], [8.518, 8.449, 9.608], [10.499, 3.989, 8.413], [4.283, 5.304, 1.824], [5.135, 6.954, 10.272], [4.25, 5.387, 4.557], [8.102, 10.414, 3.563], [2.617, 0.41, 0.726], [5.678, 9.572, 0.327], [7.907, 5.982, 10.494], [10.598, 6.92, 8.311], [9.018, 3.664, 0.016], [5.294, 2.883, 3.463], [0.248, 2.447, 3.019], [7.126, 1.665, 5.139], [8.125, 8.589, 1.582], [7.674, 10.065, 7.645], [2.669, 0.326, 8.433], [7.083, 1.818, 8.504], [3.461, 8.867, 2.589], [5.175, 1.271, 10.218], [7.911, 0.267, 10.24]], "Si": [[2.677, 5.6, 4.738], [7.595, 4.451, 0.279], [6.411, 0.421, 0.332], [10.495, 3.966, 10.053], [8.542, 2.48, 5.202], [3.757, 2.373, 3.502], [8.165, 0.656, 8.631], [3.057, 10.107, 3.505]], "Zr": [[7.402, 8.29, 3.588], [5.86, 4.954, 3.216], [6.424, 6.195, 6.307], [5.951, 9.479, 6.573]]}}, "run_times": ["melt and quench on the learned potential PET-MAD-S 1.6 (with VASP's single points, to correct its pressure), 6 runs (98 to 101 atoms): 5,400 to 6,821 s each on 4 vCPUs (AMD EPYC).", "r²SCAN+rVV10 relaxation in VASP, 6 runs (98 to 101 atoms): 263 to 671 s each on 16 vCPUs (AMD EPYC, Intel Xeon).", "r²SCAN response to a field in VASP, 4 runs (98 to 101 atoms): 1,091 to 2,741 s each on 16 vCPUs (AMD EPYC, Intel Xeon).", "r²SCAN+rVV10 force constants in VASP, 4 runs (98 to 101 atoms): 597 to 718 s each on 16 vCPUs (AMD EPYC).", "r²SCAN+rVV10 elastic constants in VASP, 5 runs (98 to 101 atoms): 956 to 1,855 s each on 16 vCPUs (AMD EPYC).", "HSE06 levels in VASP, 4 runs (98 to 101 atoms): 223 to 368 s each on 16 vCPUs (AMD EPYC).", "r²SCAN optical spectrum in VASP, 4 runs (98 to 101 atoms): 512 to 1,200 s each on 16 vCPUs (AMD EPYC, Intel Xeon).", "r²SCAN+rVV10 elastic constants in VASP, with no result: 903 s on 16 vCPUs (Intel Xeon)."]}